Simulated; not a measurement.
{"formula": "Li2CuSb", "space_group": "F-43m", "property": "band gap under pressure", "method": {"name": "r²SCAN, from cells of slightly less and more volume with the shape and atoms relaxed, at 0 K", "program": "dft", "known_error": "In our tests of r²SCAN on nine mostly stiff crystals without moments, the gap's dE/d ln V was on average 1.0 eV from the measured one and its dE/dP 7 meV per GPa, though a soft crystal's error per GPa can be many times that."}, "notes": ["The slopes leave out spin–orbit coupling, which can change them.", "The remaining notes are on the crystal's structure and ground state.", "A real form can lie above another if it is made at high pressure or temperature. DFT can also misrank two forms, as r²SCAN puts rutile above anatase, and hcp Co above bcc.", "With spin–orbit coupling a gap in r²SCAN is usually too narrow, so it needn't be nearer the real one than the gap without."], "caution": "Some of these results are doubtful; see the notes after them.", "structure": {"cell": {"a": 6.298}, "sites": [["Li", "4a", 0, 0, 0], ["Li", "4c", 0.25, 0.25, 0.25], ["Cu", "4b", 0.5, 0.5, 0.5], ["Sb", "4d", 0.75, 0.75, 0.75]], "relaxed_in": "r²SCAN", "starting_structure": "a calculated one from the Materials Project"}, "values": {"gap_slope_with_pressure_meV_per_GPa": 1.9, "gap_slope_with_log_volume_eV": -0.11, "least_direct_gap_slope_with_log_volume_eV": -5.76, "hydrostatic_bulk_modulus_GPa": 57.3}, "ground_state": {"method": "r²SCAN", "program": "dft", "energy_above_hull_meV_per_atom": 33, "band_gap_eV": 0.76, "band_gap_with_spin_orbit_eV": 0.59, "magnetic_order": "none"}, "notes_on_the_results": {"notes": ["With 2% less and more volume (steps of 0.02 in ln V), and the shape and atoms relaxed, the pressure changes by +1.20 and −1.10 GPa, which is a bulk modulus of 57.3 GPa.", "The r²SCAN gap changes by +2 meV when squeezed and by −2 meV when stretched, so dE/d ln V is −0.11 eV and dE/dP is 1.9 meV per GPa.", "The least direct gap changes by +117 meV when squeezed and by −114 meV when stretched, so its dE/d ln V is −5.76 eV and its dE/dP is 100.6 meV per GPa.", "A slope of under 1 eV in the volume is within the method's error, so even its sign is unsure.", "The remaining notes are on the crystal's structure and ground state.", "Another structure of this formula, one built by analogy with a form of Li₂CuAs, in space group P6_3/mmc, lies 7 meV per atom below the crystal.", "Without spin–orbit coupling, a narrow gap in r²SCAN of a compound of Sb, Te, Hg or Tl can be too wide as well as too narrow."]}, "run_times": {"this_property": ["r²SCAN relaxation in a fixed cell, 3 runs (4 atoms, 9×9×9 k-mesh, 1 step): 7 s each on 4 vCPUs (AMD EPYC), summing to 21 s.", "r²SCAN single point with band energies, 3 runs (4 atoms, 7×7×7 k-mesh, bands at 33 k-points): 7 s each on 4 vCPUs (AMD EPYC), summing to 21 s.", "Together these used 2.8 vCPU-minutes."]}}